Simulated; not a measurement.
{"formula": "BaCu2Si", "space_group": "Pmmn", "property": "Bader charges", "method": {"name": "r²SCAN, with Bader's analysis of the density", "program": "our DFT code", "known_error": "In our tests on over 100 crystals, our DFT code's and VASP's mean charges of an element differed by 0.01 e in the median, and by about 0.3 e at most, in perchlorates, where our DFT code's match a calculation with all the electrons."}, "notes": ["A Bader charge is not an oxidation state: in a salt it's usually smaller, and in an alloy it also counts how the atoms share the space.", "Our own script averages the atoms' charges, and gives any maximum of the density on a bond between two like atoms of a non-metal or metalloid to those atoms.", "Electrons between the atoms, as in an electride, count as an atom's unless the density has a maximum there."], "structure": {"origin_choice": 2, "cell": {"a": 4.203, "b": 6.619, "c": 6.073}, "sites": [["Ba", "2a", 0.25, 0.25, 0.099], ["Cu", "4e", 0.25, 0.0624, 0.5737], ["Si", "2b", 0.25, 0.75, 0.3583]], "relaxed_in": "r²SCAN", "starting_structure": "a calculated one from the Alexandria database"}, "values": {"mean_charges_e": {"Ba": 1.17, "Cu": -0.29, "Si": -0.58}, "mean_basin_volumes_Å3": {"Ba": 28.8, "Cu": 16.3, "Si": 23.1}}, "ground_state": {"method": "r²SCAN", "program": "our DFT code", "energy_above_hull_meV_per_atom": 6, "magnetic_order": "none"}, "notes_on_the_results": {"notes": ["The remaining notes are on the crystal's structure and ground state.", "The crystal lies 6 meV per atom above another structure of this formula, one from Alexandria in space group P6_3/mmc."]}, "run_times": {"this_property": ["Our DFT code, r²SCAN single point with Bader charges (8 atoms, 480 k-points): 67 s on 4 vCPUs (Intel Xeon)."]}}